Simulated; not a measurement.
{"formula": "BaGdAgS3", "space_group": "Cmcm", "property": "lattice thermal conductivity", "of": {"temperature_K": 300}, "method": {"name": "the phonons' Boltzmann equation with three-phonon, four-phonon and isotope scattering but none by spins, and wave-like tunnelling between branches, on forces from r²SCAN+rVV10", "program": "The DFT code, phono3py 4.13 and FourPhonon 1.3, with our own scripts for the force constants", "known_error": "In our test of r²SCAN near 300 K on 44 crystals that are bonded in three dimensions, it lay typically 13% above single crystals' measured values and 50% above polycrystals', and one in ten was off by a factor of 2. None of those was a metal or a magnet, or held hydrogen."}, "notes": ["The crystal is taken as perfectly ordered, and any mixing of its elements on one kind of site, as in a solid solution, would usually lower the conductivity, and greatly if their masses differ widely.", "The conductivity is a mean over directions, for the perfect lattice as it is at 0 K, whether or not that survives to this temperature.", "The force constants were fitted to the forces in 58 randomly displaced supercells, with Born charges found by perturbation theory with PBEsol, on the crystal as relaxed in that.", "The strongest bonds set the cubic forces' share, which says little of a loosely held atom.", "The carriers' medians are weighted by the heat that each mode carries, and that of the free path needn't be the product of the other two. These medians follow whichever modes still carry the heat, so more scattering can raise them.", "The carriers' speed along a direction is only its part that way, and the figures that name no direction are of the mean.", "Branches are counted from the lowest at each wavevector.", "The phonons' mesh has 750 wavevectors, and a listed mode's share of the heat is that of all its equivalent wavevectors together. The modes nearest Γ also stand for the longer waves that the mesh misses, so their shares, and those of the lowest frequencies, depend on the mesh.", "Tunnelling between branches is in the conductivity, and is left out of the shares of the heat and of the medians.", "An element's sites are numbered in the order in which the structure lists them.", "The heat capacity and the diffusivity too are the vibrations' alone.", "Wavevectors q are in the reciprocal axes of the conventional cell. After ≡ comes the shortest equivalent one.", "The remaining notes are on the crystal's structure and ground state.", "The gap in r²SCAN+rVV10 is typically 20 to 30% too narrow, by our tests.", "r²SCAN+rVV10 can choose the wrong magnetic order, or give one to a crystal that really has none."], "caution": "The crystal's structure or ground state is in some doubt; see the notes after the results.", "structure": {"cell": {"a": 4.133, "b": 13.639, "c": 10.349}, "sites": [["Ag", "4c", 0, 0.4687, 0.25], ["Ba", "4c", 0, 0.7466, 0.25], ["Gd", "4a", 0, 0, 0], ["S", "4c", 0, 0.0769, 0.25], ["S", "8f", 0, 0.3646, 0.0515]], "relaxed_in": "r²SCAN+rVV10", "starting_structure": "a calculated one from the Alexandria database"}, "values": {"conductivity_W_per_m_K": 2.1, "conductivity_by_axis_W_per_m_K": {"a": 3.2, "b": 1.5, "c": 1.8}, "isotopically_pure_conductivity_W_per_m_K": 2.2, "conductivity_in_100_nm_grains_W_per_m_K": 1.6, "conductivity_by_axis_within_one_100_nm_grain_W_per_m_K": {"a": 2.3, "b": 1.0, "c": 1.4}, "frequency_below_which_heat_is_carried_in_100_nm_grains_cm-1": {"50%": 55, "90%": 118}, "percent_of_heat_by_the_lowest_three_branches_in_100_nm_grains": 47, "lattice_thermal_diffusivity_mm2_per_s": 1.3, "isochoric_heat_capacity_MJ_per_m3_K": 1.61, "heat_carriers": {"median_free_path_nm": 20, "median_speed_km_per_s": 1.9, "median_lifetime_ps": 11, "percent_of_heat_capacity_that_carries_half_the_heat": 1.3}, "heat_carriers_along_the_best_direction": {"median_speed_km_per_s": 1.7, "median_lifetime_ps": 9.9, "percent_of_heat_capacity_that_carries_half_the_heat": 1.1}, "heat_carriers_along_the_worst_direction": {"median_speed_km_per_s": 1.5, "median_lifetime_ps": 15, "percent_of_heat_capacity_that_carries_half_the_heat": 0.26}, "frequency_below_which_heat_is_carried_cm-1": {"50%": 45, "90%": 109}, "percent_of_heat_by_frequency_cm-1": {"0 to 20": 14, "20 to 40": 32, "40 to 60": 20, "60 to 80": 14, "80 to 100": 7, "100 to 120": 6, "120 to 140": 3, "over 140": 4}, "percent_of_heat_by_branch": {"1": 13, "2": 19, "3": 27, "4": 7, "5": 6, "6": 3, "7 to 36": 25}, "modes_that_carry_the_most_heat": [{"branch": 3, "at": "q = (1/15, 0, 0)", "equivalent_wavevectors": 2, "frequency_cm-1": 24, "speed_km_per_s": 4.4, "lifetime_ps": 78, "percent_of_heat": 4.8}, {"branch": 3, "at": "q = (0, 1/5, 0)", "equivalent_wavevectors": 2, "frequency_cm-1": 19, "speed_km_per_s": 3.8, "lifetime_ps": 87, "percent_of_heat": 3.6}, {"branch": 2, "at": "q = (1/15, 1/5, 0)", "equivalent_wavevectors": 4, "frequency_cm-1": 16, "speed_km_per_s": 2.2, "lifetime_ps": 120, "percent_of_heat": 3.1}, {"branch": 3, "at": "q = (1/15, 0, 1/5)", "equivalent_wavevectors": 4, "frequency_cm-1": 34, "speed_km_per_s": 3.8, "lifetime_ps": 29, "percent_of_heat": 2.6}, {"branch": 3, "at": "q = (1/15, 1/5, 1/5)", "equivalent_wavevectors": 8, "frequency_cm-1": 38, "speed_km_per_s": 3.6, "lifetime_ps": 15, "percent_of_heat": 2.1}, {"branch": 3, "at": "q = (0, 0, 1/5)", "equivalent_wavevectors": 2, "frequency_cm-1": 28, "speed_km_per_s": 4.0, "lifetime_ps": 27, "percent_of_heat": 1.7}, {"branch": 1, "at": "q = (1/15, 0, 0)", "equivalent_wavevectors": 2, "frequency_cm-1": 12, "speed_km_per_s": 2.3, "lifetime_ps": 83, "percent_of_heat": 1.4}, {"branch": 3, "at": "q = (1/15, 1/5, 0)", "equivalent_wavevectors": 4, "frequency_cm-1": 32, "speed_km_per_s": 4.2, "lifetime_ps": 14, "percent_of_heat": 1.4}], "heat_capacity_weighted_anharmonic_linewidth_percent_of_frequency": 2.2, "cubic_forces_at_classical_thermal_displacements_percent_of_harmonic": 20, "four_phonon_percent_of_heat_carrying_phonons_scattering": 12, "tunnelling_percent_of_conductivity": 5}, "ground_state": {"method": "r²SCAN+rVV10", "program": "dft", "energy_above_hull_meV_per_atom": 0, "magnetic_order": "antiferromagnetic"}, "notes_on_the_results": {"notes": ["The forces are those of the antiferromagnetic state that was calculated, at 0 K. Its spins then have less symmetry than the crystal, so the fit averages the force constants over their domains, and misses the harmonic forces by 0.4%. Heat that the spins carry is left out, and so is their scattering of phonons. That scattering would lower the lattice's part, above all where the spins are disordered. In our test at 300 K, MnF₂, MnO and MnTe, and NiO and Fe₂O₃ with a U, came out at 0.7 to 1.4 times their measured conductivities, but Cr₂O₃ at 3.4 times.", "The conductivity would be 14% higher without four-phonon scattering, and 1% lower in the relaxation-time approximation.", "Our own correction for the longest sound waves, which phono3py's mesh samples poorly, gives 11% of the conductivity.", "The grains' walls are taken to scatter every phonon. The conductivity in grains includes 0.12 W/(m K) of tunnelling, which was calculated again with the walls' scattering added to the modes' widths. The values by axis within one grain include tunnelling.", "Tunnelling isn't calculated again for the mean values without four-phonon scattering and with one isotope of each element, but is held at 0.11 W/(m K).", "By the fitted force constants, the lowest optical mode at Γ is 54 cm⁻¹, with 49% of its kinetic energy on Ba and 32% on Gd; and the lowest mode of the waves that double the cell, at the zone-boundary point q = (1, 0, 0) ≡ (0, 1, 0), is 28 cm⁻¹, moving the atoms mostly along c, with 38% of its kinetic energy on Gd, 25% on Ba, 19% on Ag and 18% on S (14% on S2). Under 40 cm⁻¹ the fit can be off by tens of cm⁻¹, and can hide a weak instability. A mode can be low because its atoms are heavy, so these shares needn't show which atom is held most loosely.", "A separate calculation of its harmonic spectrum, by frozen waves, found no imaginary mode at its own wavevectors.", "The remaining notes are on the crystal's structure and ground state.", "Learned potentials relaxed some other structures of this formula and put them higher, and DFT didn't calculate them, so one may still be lower."]}, "run_times": {"this_property": ["Drawing of randomly displaced supercells: 2 s on 4 vCPUs (AMD EPYC).", "r²SCAN+rVV10 single point, 62 runs (spin-polarised): from 33 s (120 atoms, 2 k-points) to 4.1 min (120 atoms, 9 k-points) on 16 vCPUs, summing to 1.8 h.", "PBEsol single point (24 atoms, 20 k-points, spin-polarised): 43 s on 4 vCPUs (Intel Xeon).", "PBEsol single point (24 atoms, 72 k-points, spin-polarised): 34 s on 16 vCPUs (Intel Xeon).", "PBEsol relaxation (24 atoms, 20 k-points, spin-polarised, 5 steps): 23 s on 16 vCPUs (Intel Xeon).", "PBEsol single point with band energies, 2 runs (24 atoms, 72 k-points, spin-polarised): 60 s (bands at 35 k-points) and 71 s (bands at 69 k-points) on 16 vCPUs (Intel Xeon).", "PBEsol DFPT permittivity and Born charges with their ground state (24 atoms, 36 k-points, further k-points of its own for the field's response, spin-polarised): 3.9 min on 16 vCPUs (Intel Xeon).", "phono3py and FourPhonon, phonon Boltzmann transport with three-phonon scattering and randomly sampled four-phonon processes, after a fit of force constants to given forces (12 atoms, 750 three-phonon q-points): 3.4 min on 16 vCPUs (Intel Xeon).", "Together these used 31 vCPU-hours."]}}